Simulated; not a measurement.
{"formula": "Ge0.929Si0.071O2", "space_group": "P4_2/mnm", "property": "random alloy", "of": {"alloy": "Ge1-xSixO2", "x": 0.071}, "method": {"name": "r²SCAN on a special quasirandom cell of 126 atoms, at 0 K and without the entropy of mixing; the gap is HSE06's without spin–orbit coupling, self-consistent on one k-point, plus what a dense mesh adds in the end members, and with degenerate band edges averaged", "program": "The DFT code, and icet 4.0 for the arrangement", "known_error": "In our tests on 31 oxides and halides of Zn, Cd, Ga, In, Ge, Sn or Sb, HSE06's gap was nearly always narrower than the measured one, by 0.55 eV on average."}, "notes": ["In our tests two codes' mixing energies differed by up to 1.3 meV per atom, which here would be 0.06 eV in the interaction parameter.", "The cell holds only 3 Si atoms, so it is a rough stand-in for a random alloy, above all for the bowing.", "The distances are means over each shared site's 6 nearest atoms.", "The formation energy is relative to diamond Ge, diamond Si and O₂ molecules.", "Our list of phases has no other structure of this formula, so none was compared."], "values": {"band_gap_eV": 3.92, "band_gap_with_spin_orbit_eV": 3.92, "gap_type": "direct", "valence_top_at": "Γ", "conduction_bottom_at": "Γ", "bowing_at_this_x_eV": 1.55, "end_members_gaps_in_this_structure_eV": {"GeO2": 3.74, "SiO2": 7.66}, "mixing_energy_meV_per_atom": 5.7, "interaction_parameter_eV_per_shared_site": 0.258, "formation_energy_eV_per_atom": -1.888, "density_g_per_cm3": 6.11, "volume_Å3_per_atom": 9.19, "volume_above_vegards_law_percent": 0.0, "mean_nearest_neighbour_distances_Å": {"Ge–O": 1.89, "Si–O": 1.81}}, "structure": {"cell": {"a": 4.395, "c": 2.856}, "sites": [[{"Ge": 0.929, "Si": 0.071}, "2a", 0, 0, 0], ["O", "4f", 0.306, 0.306, 0]], "relaxed_in": "r²SCAN", "starting_structure": "one between the relaxed GeO2 and SiO2, both begun in the structure of GeO2, which is a measured one from the Crystallography Open Database"}, "ground_state": {"method": "r²SCAN", "program": "dft", "energy_above_hull_meV_per_atom": 16}, "notes_on_the_results": {"notes": ["Among measured and predicted phases the hull is of GeO2 (P4_2/mnm) and SiO2 (P3_221), and lies 10 meV per atom below the end members in this structure, from which the mixing energy is taken.", "The structure is the supercell's average, in GeO2's symmetry, and the atoms lie up to 0.10 Å from its sites. A learned potential took the relaxation's first steps, and DFT finished it."]}, "run_times": {"this_property": ["r²SCAN single point, 6 runs (6 atoms): from 2 s (784 k-points) to 9 s (160 k-points, spin-polarised) on 4 vCPUs, summing to 27 s.", "r²SCAN relaxation, 2 runs (6 atoms): 5 s (160 k-points, 5 steps) and 6 s (180 k-points, 4 steps) on 4 vCPUs (AMD EPYC).", "r²SCAN relaxation (126 atoms, 2×2×2 k-mesh, 4 steps): 5.8 min on 16 vCPUs (AMD EPYC).", "r²SCAN single point with band energies, 6 runs (6 atoms): from 1 s (160 k-points, bands at 3 k-points) to 6 s (180 k-points, bands at 138 k-points) on 4 vCPUs, summing to 17 s.", "r²SCAN single point with band energies (126 atoms, 1 k-point, bands at 1 k-point): 43 s on 16 vCPUs (AMD EPYC).", "The learned potential PET-MAD, first guess at the structure, which DFT may not use (6 atoms): 19 s on 4 vCPUs (Intel Xeon).", "The learned potential PET-MAD, relaxations of the shaken end members, with the choice of their supercell (126 atoms): 44 s on 4 vCPUs (Intel Xeon).", "HSE06 single point with band energies, 4 runs (6 atoms, bands at 1 k-point): from 6 s (175 k-points) to 12 s (200 k-points) on 16 vCPUs, summing to 35 s.", "icet and the learned potential PET-MAD, search for a special quasirandom structure, and its relaxation to start DFT from (126 atoms): 40 s on 4 vCPUs (Intel Xeon).", "r²SCAN+SOC single point with band energies, 2 runs (6 atoms, 21 k-points, bands at 1 k-point): 3 to 5 s each on 4 vCPUs (AMD EPYC).", "HSE06 single point with unfolded bands (126 atoms, 1 k-point, bands at 1 k-point): 9.6 min on 16 vCPUs (Intel Xeon).", "Together these used 4.6 vCPU-hours.", "Its runs, timed or not, include those on its pure end members."]}}